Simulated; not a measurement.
{"series": "Loss of OSiMe3 from Hf(OSiMe3)Z3 as a radical, in the gas", "what_changes": "the ligand Z, which stays", "about": "These values are gathered from the members' own records, and the series may have further members that aren't given here. A pair of members is compared in the methods that have both. The methods disagree on it if two put it in opposite orders, each by more than any stated margin, and it's otherwise too close to tell if one is within that margin. Signs are counted likewise. A percentage is null where the mean size is within the margin. Agreement between methods doesn't show that they're right.", "quantities": [{"quantity": "the reaction's enthalpy at 298 K, in kJ/mol", "methods_and_checks": ["Single points, in Gaussian bases, on PBE0-D3(BJ) structures, with shared vibrational and spin–orbit terms. CCSD(T) is in a triple-zeta basis, with MP2's correction to quadruple zeta. A member may never have been made. The check that follows covers only the members that are marked as within it. On 30 measured transition metals' bond enthalpies (nearly all to F, Cl or methyl, and none of them to Zr or Hf), ωB97M-V is off by a mean of 18 kJ/mol (4.8%), and passes the marks that were set beforehand."], "members": [{"member": "HfCl3(OSiMe3) (Z = Cl)", "ωB97M-V": 586.1, "PBE0-D3(BJ)": 572.1, "r²SCAN-D4": 569.5, "ωB97M(2)": 595.4, "CCSD(T)": 604.0}, {"member": "Hf(NMe2)3(OSiMe3) (Z = NMe2, dimethylamido)", "ωB97M-V": 590.5, "PBE0-D3(BJ)": 566.6, "r²SCAN-D4": 561.5, "ωB97M(2)": 593.6, "CCSD(T)": 600.0}, {"member": "Hf(OMe)3(OSiMe3) (Z = OMe, methoxo)", "ωB97M-V": 567.2, "PBE0-D3(BJ)": 546.4, "r²SCAN-D4": 541.9, "ωB97M(2)": 569.7, "CCSD(T)": 580.3}, {"member": "Hf(OSiMe3)4 (Z = OSiMe3, trimethylsiloxo)", "ωB97M-V": 584.0, "PBE0-D3(BJ)": 567.2, "r²SCAN-D4": 558.8, "ωB97M(2)": 585.2}], "agreement": {"margin": 4.0, "all methods": {"on_each_member's_sign": {"agree": 4, "disagree": 0}, "on_each_pair's_order": {"agree": 3, "disagree": 1, "too_close_to_tell": 2}}, "PBE0-D3(BJ) against ωB97M-V": {"on_each_member's_sign": {"agree": 4, "disagree": 0}, "on_each_pair's_order": {"agree": 3, "disagree": 1, "too_close_to_tell": 2}, "mean_difference": -18.9, "mean_absolute_difference_as_percent_of_the_mean_size": 3.2, "mean_absolute_difference_in_changes_between_members_as_percent_of_their_mean_size": 46.8}, "r²SCAN-D4 against ωB97M-V": {"on_each_member's_sign": {"agree": 4, "disagree": 0}, "on_each_pair's_order": {"agree": 3, "disagree": 1, "too_close_to_tell": 2}, "mean_difference": -24.0, "mean_absolute_difference_as_percent_of_the_mean_size": 4.1, "mean_absolute_difference_in_changes_between_members_as_percent_of_their_mean_size": 51.8}, "ωB97M(2) against ωB97M-V": {"on_each_member's_sign": {"agree": 4, "disagree": 0}, "on_each_pair's_order": {"agree": 4, "disagree": 0, "too_close_to_tell": 2}, "mean_difference": 4.03, "mean_absolute_difference_as_percent_of_the_mean_size": 0.7, "mean_absolute_difference_in_changes_between_members_as_percent_of_their_mean_size": 34.6}, "CCSD(T) against ωB97M-V": {"on_each_member's_sign": {"agree": 3, "disagree": 0}, "on_each_pair's_order": {"agree": 2, "disagree": 0, "too_close_to_tell": 1}, "mean_difference": 13.5, "mean_absolute_difference_as_percent_of_the_mean_size": 2.3, "mean_absolute_difference_in_changes_between_members_as_percent_of_their_mean_size": 36.1}}}, {"quantity": "the length of the bond that breaks, in Å", "methods_and_checks": ["Relaxed in PBE0-D3(BJ), in the DFT code. On 33 measured gas-phase bond lengths, PBE0-D3(BJ) is off by a mean of 0.009 Å (0.5%), and passes the marks that were set beforehand."], "members": [{"member": "HfCl3(OSiMe3) (Z = Cl)", "PBE0-D3(BJ)": 1.871}, {"member": "Hf(NMe2)3(OSiMe3) (Z = NMe2, dimethylamido)", "PBE0-D3(BJ)": 1.95}, {"member": "Hf(OMe)3(OSiMe3) (Z = OMe, methoxo)", "PBE0-D3(BJ)": 1.937}, {"member": "Hf(OSiMe3)4 (Z = OSiMe3, trimethylsiloxo)", "PBE0-D3(BJ)": 1.931}]}]}